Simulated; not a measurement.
{"formula": "AgAlO2", "space_group": "R3m", "property": "band gap", "method": {"name": "HSE06, without phonons or spin–orbit coupling, but for the values that name the coupling", "program": "dft", "known_error": "In our tests on 80 compounds of Cu or Ag, HSE06 missed the measured gap by 0.35 eV on average, and was usually too narrow."}, "notes": ["Coordinates of k are in the reciprocal axes of the conventional cell."], "values": {"band_gap_eV": 2.55, "gap_type": "indirect", "valence_top_at": "zone-boundary point k = (0.5, 0, 0.5)", "conduction_bottom_at": "Γ", "least_direct_gap_eV": 3.21, "least_direct_gap_at": "Γ", "band_gap_with_spin_orbit_eV": 2.53}, "measured": ["Measured on AgAlO2 (β, cristobalite type): band gap 2.95 eV.", "Measured on AgAlO2 (orthorhombic β, Pna21): band gap 2.95 eV.", "Measured on AgAlO2 (β, cristobalite type): band gap 2.83 eV."], "structure": {"cell": {"a": 2.858, "c": 18.174}, "sites": [["Ag", "3a", 0, 0, 0], ["Al", "3a", 0, 0, 0.1627], ["O", "3a", 0, 0, 0.4405], ["O", "3a", 0, 0, 0.8809]], "relaxed_in": "r²SCAN", "starting_structure": "a calculated one from the Alexandria database"}, "ground_state": {"method": "r²SCAN", "program": "dft", "energy_above_hull_meV_per_atom": 80, "band_gap_eV": 1.57, "magnetic_order": "none"}, "notes_on_the_results": {"notes": ["The gap with spin–orbit coupling is HSE06's, less the 0.02 eV that the coupling takes from the gap in r²SCAN on this structure.", "The remaining notes are on the crystal's structure and ground state.", "The crystal lies 80 meV per atom above another structure of this formula, a measured one (COD 1509232) in space group P6_3/mmc."]}, "run_times": {"this_property": ["HSE06 single point (4 atoms, 256 k-points): 7 s on 16 vCPUs (AMD EPYC).", "r²SCAN+SOC single point with band energies (4 atoms, 256 k-points, with a search for the band edges over many further k-points): 12 s on 4 vCPUs (AMD EPYC).", "Together these used 2.7 vCPU-minutes.", "Of these, the runs added for a study of the band edges with spin–orbit coupling (methods run: r²SCAN+SOC) used 48 vCPU-seconds.", "A calculation may also rest on runs that weren't added for it."]}}